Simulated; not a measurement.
{"formula": "BaDy2S4", "space_group": "Pnma", "property": "Bader charges", "method": {"name": "r²SCAN+rVV10, with Bader's analysis of the density", "program": "our DFT code", "known_error": "In our tests on ten compounds of lanthanides with 4f in the core, our DFT code's charge on the lanthanide was 0.03 to 0.08 e higher than VASP's, and no other element's differed by more."}, "notes": ["A Bader charge is not an oxidation state: in a salt it's usually smaller, and in an alloy it also counts how the atoms share the space.", "Our own script averages the atoms' charges, and gives any maximum of the density on a bond between two like atoms of a non-metal or metalloid to those atoms.", "The remaining notes are on the crystal's structure and ground state.", "Dy is calculated as trivalent, with its 4f electrons held in the core, so their moment and levels are left out. Its PAW file is pslibrary's, regenerated with an added f projector that was set by agreement with VASP.", "The gap in r²SCAN+rVV10 is usually too narrow, but the 4f levels that are left out, above all Pr's and Tb's, can really lie inside a wide gap, and make the real one narrower still."], "values": {"mean_charges_e": {"Ba": 1.48, "Dy": 1.97, "S": -1.36}, "mean_basin_volumes_Å3": {"Ba": 25.6, "Dy": 15.7, "S": 30.1}}, "structure": {"cell": {"a": 12.199, "b": 4.023, "c": 14.468}, "sites": [["Ba", "4c", 0.2427, 0.25, 0.1618], ["Dy", "4c", 0.0683, 0.25, 0.3919], ["Dy", "4c", 0.0784, 0.25, 0.8983], ["S", "4c", 0.0813, 0.25, 0.5776], ["S", "4c", 0.2922, 0.25, 0.8362], ["S", "4c", 0.3748, 0.25, 0.5231], ["S", "4c", 0.4783, 0.25, 0.2828]], "relaxed_in": "r²SCAN+rVV10", "starting_structure": "a calculated one from the Materials Project"}, "ground_state": {"method": "r²SCAN+rVV10", "program": "our DFT code", "energy_above_hull_meV_per_atom": 0, "magnetic_order_without_4f_moments": "none"}, "run_times": {"this_property": ["Our DFT code, r²SCAN+rVV10 single point with Bader charges (28 atoms, 81 k-points): 26 s on 16 vCPUs (AMD EPYC)."]}}